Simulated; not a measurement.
{"formula": "Cr4Rh7Pt", "space_group": "P-1", "property": "orbital make-up of the electronic states", "method": {"name": "r²SCAN, with Löwdin's projections of the states", "program": "our DFT code", "known_error": "In our tests on 61 crystals, our DFT code and VASP agreed within 0.05 eV on a centre and 1 point on a share nine times in ten, but another choice of orbitals often changes a share by 10 to 60% of itself, and typically moves a centre by 0.1 eV, or by 0.3 for an early metal's d and 0.7 for a metal's p."}, "notes": ["Our DFT code projects the states on free atoms' orbitals, made orthogonal by Löwdin's method, and our own script averages over energy, so counts and shares are approximate.", "A shell's centre is the mean energy of the middle 80% of its filled states, over all its element's atoms, and its marks are the means around their 10% and 90% points. Its count includes its share of the bonds, so a formally empty shell has one too.", "Energies are from the Fermi level, and states are counted down to −12 eV, or −17 for Cr 3d. A shell may have gaps between its marks, so its centre is a mean and needn't be a level. Weight in a distant band can pull a mark far out, and the centre too.", "Densities of states are of both spins, and are converged to about 5%, except beside narrow peaks and in dips. Those at the Fermi level are averaged over about 0.1 eV, so beside a steep edge they take in its tail.", "The rest of the states lies in shells that aren't named, such as most elements' outer s, or in no orbital, as between the atoms. Most metals' empty p shells aren't projected on, so their neighbours' counts and shares take in part of that weight.", "These states are calculated without spin–orbit coupling, which would split Pt 5d.", "The remaining notes are on the crystal's structure and ground state.", "r²SCAN puts the magnetic metals Cr, Fe and Co too low in energy beside many of their compounds, so one that has been made can seem unstable, most of all where that element is among its competing phases.", "r²SCAN can give a metal moments that are too large, or that the real one lacks, and can choose the wrong order.", "r²SCAN's large moments on Cr made several metals' volumes over 5% too large in our tests."], "values": {"filled_shells": {"Cr 3d": {"electrons_per_atom": 4.9, "centre_eV": -2.06, "lower_mark_eV": -4.5, "upper_mark_eV": -0.5}, "Rh 4d": {"electrons_per_atom": 8.2, "centre_eV": -2.91, "lower_mark_eV": -5.1, "upper_mark_eV": -0.7}, "Pt 5d": {"electrons_per_atom": 8.9, "centre_eV": -3.95, "lower_mark_eV": -5.7, "upper_mark_eV": -1.1}}, "states_at_the_fermi_level_per_eV_per_atom": 0.85, "mean_states_per_eV_per_atom_in_ranges_from_the_fermi_level": {"−1.5 to 0 eV": 1.34, "−0.3 to 0 eV": 1.07, "0 to 0.3 eV": 0.8, "0 to 1.5 eV": 0.82}, "shares_at_the_fermi_level_percent": {"Rh 4d": 56, "Cr 3d": 30, "Pt 5d": 6, "the rest": 9}, "states_at_the_fermi_level_per_eV_per_atom_of_its_element": {"Cr 3d": 0.76, "Rh 4d": 0.81, "Pt 5d": 0.59}}, "structure": {"cell": {"a": 4.682, "b": 5.356, "c": 7.097, "alpha": 79.04, "beta": 71.04, "gamma": 89.83}, "sites": [["Cr", "2i", 0.1715, 0.9193, 0.3334], ["Cr", "2i", 0.3327, 0.3366, 0.6653], ["Rh", "1a", 0, 0, 0], ["Rh", "2i", 0.1656, 0.4126, 0.3409], ["Rh", "2i", 0.3338, 0.8383, 0.6593], ["Rh", "2i", 0.5007, 0.2477, 0.9968], ["Pt", "1c", 0, 0.5, 0]], "relaxed_in": "r²SCAN", "starting_structure": "a calculated one from the Alexandria database"}, "ground_state": {"method": "r²SCAN", "program": "our DFT code", "energy_above_hull_meV_per_atom": 83, "magnetic_order": "antiferromagnetic"}, "notes_on_the_results": {"notes": ["Within 1.5 eV of the Fermi level the density of states, per eV and atom and averaged over about 0.1 eV, is highest (1.59) at −1.05 eV. Within 1.5 eV of the Fermi level it is lowest (0.58) at the upper end of that range."]}, "run_times": {"this_property": ["Our DFT code, r²SCAN single point with density of states (12 atoms, 336 k-points, 1,950-point k-mesh for the density of states, spin-polarised): 14 min on 16 vCPUs (Intel Xeon)."]}}